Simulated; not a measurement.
{"formula": "Ca2GeB2O7", "space_group": "P-42_1m", "property": "piezoelectric response", "method": {"name": "r²SCAN, from the Berry phases and stresses of strained cells, the Born charges and the vibrations at Γ, at 0 K", "program": "dft", "known_error": "In our tests of r²SCAN on three crystals like wurtzite, d₃₃ was 2 to 20% from the measured one, and a soft crystal's coefficients, or those whose electrons' and atoms' parts largely cancel, can be much further off."}, "notes": ["The coefficients are the independent ones of one domain, in Voigt's notation, with x along a and y in the plane of a and b. e is for a held strain, and d for a free crystal. Both change sign in the inverted crystal.", "The remaining notes are on the crystal's structure and ground state.", "The gap in r²SCAN is typically 20 to 30% too narrow, by our tests."], "caution": "Some of these results are doubtful; see the notes after them.", "values": {"largest_longitudinal_e_C_per_m2": 0.05, "largest_longitudinal_d_pC_per_N": 0.3, "largest_shear_d_pC_per_N": 0.8, "size_of_hydrostatic_d_pC_per_N": 0.0, "largest_longitudinal_g_mV_m_per_N": 4.1, "largest_thickness_coupling_k2_percent": 0.0, "largest_shear_thickness_coupling_k2_percent": 0.0, "largest_clamped_film_e31f_C_per_m2": 0.06, "largest_harvesting_figure_GPa": 0.04, "e_C_per_m2": {"e14": -0.06, "e36": -0.03}, "d_pC_per_N": {"d14": -0.8, "d36": -0.3}, "elastic_constants_GPa": {"C11": 283, "C12": 109, "C13": 74.3, "C33": 236, "C44": 71.6, "C66": 100}}, "structure": {"cell": {"a": 7.247, "c": 4.814}, "sites": [["Ca", "4e", 0.1595, 0.6595, 0.4907], ["Ge", "2a", 0, 0, 0], ["B", "4e", 0.3687, 0.8687, 0.0459], ["O", "2c", 0, 0.5, 0.838], ["O", "4e", 0.355, 0.855, 0.76], ["O", "8f", 0.0792, 0.1851, 0.7978]], "relaxed_in": "r²SCAN", "starting_structure": "a guess, made by putting other elements into another crystal's structure, and relaxing or resizing it with learned potentials"}, "ground_state": {"method": "r²SCAN", "program": "dft", "energy_above_hull_meV_per_atom": 0, "magnetic_order": "none"}, "notes_on_the_results": {"notes": ["The longitudinal e is largest in size along (x, y, z) = (0.58, 0.58, 0.58), at −0.05 C/m². Of that, +0.11 comes from the electrons with the atoms held, and −0.16 from the atoms' shifts, to which the vibration at 386 cm⁻¹ (86% O, by kinetic energy) gives −0.16.", "A plate's most nearly longitudinal thickness vibration has a coupling k² of under 0.1%, however the plate is cut. A shear thickness vibration's k² is under 0.1% in any cut.", "In a film that its substrate holds in the plane, the transverse coefficient e₃₁,f, which is the charge on its faces for a stretch in the plane, is up to 0.06 C/m² in size, with the film's normal along (x, y, z) = (0.38, 0.81, 0.44). With that normal, e₃₁,f is +0.06 C/m² for a stretch along (x, y, z) = (−0.65, −0.10, 0.75), against 0.00 for one across that. Of the +0.06, −0.11 comes from the electrons with the atoms held, and +0.17 from the atoms' shifts, to which the vibration at 386 cm⁻¹ (86% O, by kinetic energy) gives +0.22. The harvesting figure e₃₁,f²/ε is under 0.1 GPa.", "In size, the largest longitudinal d is 0.3 pC/N, along (x, y, z) = (0.58, 0.58, 0.58). The largest voltage coefficient g of a plate with electrodes on its faces, which is d over the free crystal's permittivity, both along its normal, is 4.1 mV m/N, along (x, y, z) = (0.56, 0.56, 0.62). The largest shear coefficient of any cut is 0.8 pC/N in size, with the field along a, and the shear in the plane normal to the field. The crystal isn't polar, so an equal pressure on all sides gives no polarisation.", "No total e here reaches 0.1 C/m², and two programs' values can differ by 0.02 C/m², so e and the figures that follow from it are rough."]}, "run_times": {"this_property": ["r²SCAN DFPT Γ-point phonons, permittivity and Born charges with their ground state (24 atoms, 48 k-points, further k-points of its own for the field's response): 35 s on 16 vCPUs (AMD EPYC).", "r²SCAN single point with Berry-phase polarisation, 5 runs (24 atoms, 80 k-points): 21 to 61 s each on 4 vCPUs (Intel Xeon), summing to 3.0 min.", "Together these used 22 vCPU-minutes."]}}